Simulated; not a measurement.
{"formula": "ZrS2", "space_group": "R-3m", "property": "infrared spectrum", "method": {"name": "r²SCAN+rVV10, from the harmonic vibrations at Γ and the Born charges, with the response to a field in r²SCAN", "program": "dft", "known_error": "In our tests of r²SCAN on 200 measured infrared and Raman lines of 41 crystals, half of the frequencies were within 1.6% and nine in ten within 7%, soft ones worst, but no intensity was compared with a measurement."}, "notes": ["By symmetry, the optical modes are A1g + Eg, seen in Raman spectra alone; and A2u + Eu, seen in infrared spectra alone.", "Only a few kinds of bond are examined in naming a mode's motion, so it may also stretch others.", "The lines are at their harmonic, transverse frequencies. Stability away from Γ wasn't calculated. Intensities are areas, averaged over directions and for a mole of the formula as it's written. A relative one has the largest as 100, and is null where symmetry forbids the line. Brackets give the direction of the field that is absorbed. Only the main shares of the kinetic energy are given."], "caution": "The crystal's structure or ground state is in some doubt; see the notes after the results.", "structure": {"cell": {"a": 3.679, "c": 17.975}, "sites": [["Zr", "3a", 0, 0, 0], ["S", "6c", 0, 0, 0.2532]], "relaxed_in": "r²SCAN+rVV10", "starting_structure": "a calculated one from the Alexandria database"}, "values": {"infrared_active_lines": 2, "strongest_line_cm-1": 161, "its_intensity_km_per_mol": 2397, "total_intensity_km_per_mol": 2498, "highest_polar_longitudinal_frequency_cm-1": 349, "lines": [{"frequency_cm-1": 161, "symmetry": "Eu (⊥ c)", "relative_intensity": 100, "raman_active": false, "kinetic_energy": "S 59%, Zr 41%", "motion": "stretches Zr–S"}, {"frequency_cm-1": 254, "symmetry": "Eg", "relative_intensity": null, "raman_active": true, "kinetic_energy": "S 100%"}, {"frequency_cm-1": 322, "symmetry": "A1g", "relative_intensity": null, "raman_active": true, "kinetic_energy": "S 100%"}, {"frequency_cm-1": 325, "symmetry": "A2u (∥ c)", "relative_intensity": 4, "raman_active": false, "kinetic_energy": "S 59%, Zr 41%"}]}, "ground_state": {"method": "r²SCAN+rVV10", "program": "dft", "energy_above_hull_meV_per_atom": 8, "magnetic_order": "none"}, "notes_on_the_results": {"notes": ["The Born charges, as means over directions and each element's atoms, are 5.19 for Zr and −2.60 for S. A line's dipole needn't follow from the mean Born charges, since their principal values run from 1.98 to 6.80 for Zr and from −3.40 to −0.99 for S.", "The remaining notes are on the crystal's structure and ground state.", "The crystal lies 8 meV per atom above another structure of this formula, in space group P-3m1.", "At its size, the gap in r²SCAN+rVV10 is typically 20 to 40% too narrow, by our tests, and can be under half the real one."]}, "run_times": {"this_property": ["r²SCAN+rVV10 finite-difference Γ-point phonons with their ground state (3 atoms, 242 k-points): 27 s on 4 vCPUs (Intel Xeon).", "r²SCAN DFPT permittivity and Born charges with their ground state (3 atoms, 242 k-points, further k-points of its own for the field's response): 14 s on 4 vCPUs (AMD EPYC).", "Together these used 2.7 vCPU-minutes."]}}